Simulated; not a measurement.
{"formula": "Ga2TeSe2", "space_group": "I4_1md", "property": "point defect", "of": {"defect": "Te on Se's site"}, "method": {"name": "r²SCAN+rVV10 supercell at one k-point, searched from several starting structures in PBEsol, corrected for its size, and set against HSE06's band edges", "program": "VASP 6.6.1, with our DFT code for the band edges and the permittivity, and pydefect 0.10.1 for the correction", "known_error": "This sort of defect wasn't checked systematically, but donors' levels deeper than 0.1 eV were 0.4 eV from measured ones on average, and anion vacancies' 0.6 eV; formation energies were 0.5 eV off for Schottky and Frenkel pairs, nearly all in halides, and a like calculation of neutral oxygen vacancies was 0.8 eV off."}, "notes": ["Charges from +2 to −2 were calculated, in a supercell of 50 atoms whose images lie 10.7 Å apart. There, at one mean-value k-point, away from Γ, VASP relaxed 17 defect structures with PBEsol, and then, with r²SCAN+rVV10, the best at each charge that the defect held. A relaxation stops, often at its first step in the second functional, once it is predicted to gain under 4 meV more in the first or 8 meV in the second, and that gain is counted. One that runs out of steps may have up to 50 meV left. The size correction (after Kumagai and Oba) uses a static permittivity of 7.8 to 9.5 by axis.", "The remaining notes are on the crystal's structure and ground state.", "The gap in r²SCAN+rVV10 is typically 20 to 30% too narrow, by our tests.", "With spin–orbit coupling a gap in r²SCAN+rVV10 is usually too narrow, so it needn't be nearer the real one than the gap without."], "caution": "Some of these results are doubtful; see the notes after them.", "values": {"host_band_gap_eV": 2.52, "stable_charges": [0, -2], "transition_levels": [{"charges": "0/-2", "above_valence_band_eV": 2.3, "below_conduction_band_eV": 0.23}], "formation_energy_with_fermi_level_at_valence_band_top_eV": {"+2": 0.89, "+1": 0.34, "0": 0.14, "-1": 2.75, "-2": 4.74}, "formation_energy_with_fermi_level_in_mid_gap_eV": 0.14, "growth_for_these_energies": {"favours_the_defect": "most", "chemical_potentials_from_elements_at_0_K_eV": {"Te": 0.0, "Se": -0.54}, "in_equilibrium_with": ["solid Ga₂Te₃ from the Materials Project"]}, "opposite_growth": {"chemical_potentials_from_elements_at_0_K_eV": {"Te": 0.0, "Se": -0.47}, "in_equilibrium_with": ["solid Ga₂Se₃ from the Materials Project"], "adds_to_formation_energy_eV": 0.07}, "capture_of_a_carrier": {"charge_before": -2, "captures": "hole", "zero_phonon_line_eV": 1.99, "relaxation_energy_eV": 0.44, "mean_phonon_energy_meV": 16, "huang_rhys_factor": 27.5, "classical_barrier_to_nonradiative_capture_eV": 1.34, "emission_peak_if_radiative_eV": 1.54, "emission_width_at_300_K_eV": 0.36}}, "structure": {"cell": {"a": 7.279, "c": 10.672}, "sites": [["Ga", "8b", 0, 0.2252, 0], ["Te", "4a", 0, 0, 0.5994], ["Se", "8b", 0, 0.2497, 0.2256]], "relaxed_in": "r²SCAN+rVV10", "starting_structure": "a calculated one from the Materials Project"}, "ground_state": {"method": "r²SCAN+rVV10", "program": "our DFT code", "energy_above_hull_meV_per_atom": 0, "magnetic_order": "none"}, "notes_on_the_results": {"notes": ["Aligned by the mean electrostatic potential, HSE06's valence-band top lies 0.24 eV below r²SCAN+rVV10's, and its conduction-band bottom 0.27 eV above r²SCAN+rVV10's, whose gap is 2.01 eV with the supercell's settings. These values leave out spin–orbit coupling, which narrows the ground state's gap by 0.17 eV. Unless it is said below, a deep level stays put while those edges move, so its depth changes by that edge's shift.", "The level (0/−2) takes more than one electron at once (negative U), and there the charge −1 lies 0.31 eV higher. No positive state was found to be stable in the gap (though the crossing (+1/0) lies only 0.19 eV inside the valence band).", "At a charge of 0, it has 3 Ga at 2.59 to 2.64 Å, where Se had 3 Ga at 2.41 to 2.46 Å. At a charge of −2, it has 3 Ga at 2.60 to 2.83 Å, where Se had 3 Ga at 2.41 to 2.46 Å, and lies 0.3 Å off the site, and one Ga atom has moved 1.0 Å towards the defect's site.", "At a charge of −2 the defect can capture a hole from the valence-band top, which frees 1.99 eV. The atoms then move, by 6.6 amu^½ Å in mass-weighted distance, and give 0.44 eV to phonons, so the emission peaks at 1.54 eV. Of that relaxation, 0.06 eV is the correction for the cell's size, mostly for the ions' polarisation beyond it. The motion and its forces are only those within the cell. By the forces that set off that motion, the phonons' mean energy is 16 meV, and so the Huang–Rhys factor is 27. That makes the band 0.20 eV wide at half its height in the cold, and 0.36 eV at 300 K. The two states' parabolas cross 1.3 eV up, which is the classical barrier to capture without light. Any error in HSE06's gap passes into these energies. This capture is at the level (−1/−2), 1.99 eV above the valence-band top and 0.54 eV below the conduction-band bottom. That isn't among the levels above, since the state at a charge of −1 misses being stable by 0.31 eV where it comes nearest. In that state, with one unpaired electron and 57% of the atoms' spin on two Ga and one Te, it has 3 Ga at 2.63 to 2.66 Å, where Se had 3 Ga at 2.41 to 2.46 Å, and one Ga atom has moved 1.1 Å towards the defect's site. Stiff modes rule the phonons' mean energy, so the Huang–Rhys factor is a lower bound. In our tests in GaN, this method's emission peaks were 0.15 to 0.9 eV too low.", "That near the conduction-band bottom, and at so high a charge, (0/−2) may not lie in the gap at all, given the error of the correction for the cell's size.", "With the Fermi level less than 0.15 eV below the conduction-band bottom its energy is below zero, so it would form until it had pushed the Fermi level back.", "At a charge of +2 and +1, where it isn't stable, the last carriers may be the band's own, which only so small a cell holds near the defect. The level (0/−2) lies inside r²SCAN's own conduction band, and would leave the gap if it moved with that edge to HSE06's. An electron that might trap itself beside it wasn't sought. Only the nearest neighbours are listed, so longer bonds may be left out. HSE06 often makes so wide a gap too narrow, by a few tenths of an eV or, in the widest, by over 2 eV, so levels may lie further from one edge or both than is given, and one just inside the true gap may be missed. The edges' error also passes into the formation energies of charged states, and of those with a shallow or localised carrier."]}, "run_times": {"this_property": ["Our DFT code, r²SCAN single point, 2 runs (10 atoms): 11 s (75 k-points) and 16 s (5×5×5 k-mesh) on 4 vCPUs (Intel Xeon 6975P-C).", "Our DFT code, r²SCAN single point with band energies, 3 runs (10 atoms, 75 k-points): from 13 s (bands at 4 k-points) to 23 s (bands at 43 k-points) on 4 vCPUs, summing to 56 s.", "Our DFT code, HSE06 single point with band energies (10 atoms, 75 k-points, bands at 1 k-point): 83 s on 16 vCPUs (AMD EPYC).", "Our DFT code, r²SCAN DFPT Γ-point phonons, permittivity and Born charges with their ground state (10 atoms, 75 k-points, further k-points of its own for the field's response): 49 s on 16 vCPUs (AMD EPYC).", "pydefect, finite-size charge corrections, 19 runs: 2 to 3 s each on 4 vCPUs, summing to 49 s.", "Its runs, timed or not, include those on the perfect crystal, and any on an element, but not those behind its hull of competing phases."]}}